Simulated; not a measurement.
{"formula": "MgGeF6", "space_group": "R-3", "property": "surface energy and band edges", "of": {"face": "(0 0 0 1)", "termination": "half a plane of Mg, with 3 F at 1.15 Å beneath it as cut"}, "method": {"name": "r²SCAN on a slab, with HSE06 for the band edges that are marked so", "program": "dft", "known_error": "In our tests on ten faces, ionisation energies were on average 0.4 eV off in HSE06 and 0.8 in r²SCAN, and up to 1.1 and 1.7 too low (MgO), and seven faces' affinities 0.3 and 0.4 eV off on average, and up to 0.9 and 1.2; the surface energy is untested."}, "notes": ["The band edges are the crystal's own, and leave out the face's states in the gap.", "The cut leaves half of one plane on each side, and a face that ends in a whole plane can have very different values.", "The cut breaks 13.8 Mg–F (1.98 Å) bonds per nm², for the two new faces together.", "The slab is bare and stoichiometric. A learned potential (PET-OMat) chose its cut and starting positions, from which r²SCAN relaxed it, with its middle held. A reconstruction may have been missed.", "The remaining notes are on the crystal's structure and ground state.", "The gap of a halide in r²SCAN is typically 25 to 35% too narrow, by our tests."], "caution": "Some of these results are doubtful; see the notes after them.", "values": {"surface_energy_J_per_m2": 0.76, "ionisation_energy_eV": 11.62, "electron_affinity_eV": 4.42, "ionisation_energy_hse06_eV": 12.84, "electron_affinity_hse06_eV": 4.1, "gap_at_face_eV": 5.97, "filled_surface_states_above_valence_top_eV": 1.23, "tensile_surface_stress_averaged_over_directions_N_per_m": 0.2, "outer_atoms_move_out_from_slab_middle_A": {"Mg": -2.12}}, "structure": {"cell": {"a": 5.01, "c": 13.119}, "sites": [["Mg", "3a", 0, 0, 0], ["Ge", "3b", 0, 0, 0.5], ["F", "18f", 0.0183, 0.4027, 0.2458]], "relaxed_in": "r²SCAN", "starting_structure": "a calculated one, made by putting other elements into a structure from the Materials Project or the Crystallography Open Database and relaxing it with the learned potential PET-OMat", "slab": {"atoms": 80, "thickness_A": 21.9, "surface_cell": {"a": 5.01, "b": 8.68, "gamma": 90.0}}}, "ground_state": {"method": "r²SCAN", "program": "dft", "energy_above_hull_meV_per_atom": 0, "magnetic_order": "none"}, "notes_on_the_results": {"notes": ["Relaxing forms new Mg–F bonds of 1.96 Å in place of severed ones.", "It moves Mg atoms by up to 2.1 Å, so the values are of a face that has rearranged, and may no longer end as it was cut.", "The gap is wider than any in our tests, so the band edges may be off by more than in those."]}, "run_times": {"this_property": ["The learned potential PET-OMat, first guess at the structure, which DFT may not use (8 atoms): 12 s on 4 vCPUs (AMD EPYC).", "The learned potential PET-OMat, screening and relaxations of candidate slabs, 3 runs (at most 128 atoms): from 2.0 min (1 face) to 14 min (14 faces) on 16 vCPUs (AMD EPYC), summing to 18 min.", "r²SCAN relaxation in a fixed cell, 6 runs (cell with vacuum): from 18 s (24 atoms, 16 k-points, 5 steps) to 33 s (80 atoms, 8 k-points, 4 steps) on 16 vCPUs (AMD EPYC), summing to 2.6 min.", "r²SCAN single point, 5 runs: from 8 s (8 atoms, 112 k-points) to 20 s (24 atoms, 16 k-points, cell with vacuum) on 4 vCPUs (AMD EPYC), summing to 67 s.", "r²SCAN single point, 7 runs (cell with vacuum): from 10 s (48 atoms, 6 k-points) to 33 s (80 atoms, 12 k-points) on 16 vCPUs (AMD EPYC), summing to 2.2 min.", "r²SCAN single point with band energies, 3 runs (cell with vacuum): from 29 s (40 atoms, 16 k-points, bands at 38 k-points) to 66 s (80 atoms, 12 k-points, bands at 29 k-points) on 16 vCPUs (AMD EPYC), summing to 2.7 min.", "r²SCAN single point with band energies (8 atoms, 4×4×4 k-mesh, bands at 1 k-point): 5 s on 4 vCPUs (AMD EPYC).", "HSE06 single point (8 atoms, 4×4×4 k-mesh): 6 s on 16 vCPUs (AMD EPYC).", "HSE06 single point, 3 runs (cell with vacuum): from 23 s (24 atoms, 9 k-points) to 77 s (48 atoms, 6 k-points) on 16 vCPUs (AMD EPYC), summing to 2.6 min.", "Together these used 7.7 vCPU-hours.", "These runs were for 3 cuts of its faces together."]}}